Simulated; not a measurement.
{"reaction": "[WO(OH)₃(H₂O)₂] + C₆H₈O₇ ⇌ [WO(C₆H₆O₇)(OH)(H₂O)] + 3 H₂O", "what": "Exchange of hydroxide, oxide or water for C₆H₈O₇, to give W(V) with 1 × citrate, at a net charge of 0", "ligand": {"name": "citrate", "as_a_neutral_molecule": "C₆H₈O₇", "SMILES_without_its_movable_protons,_and_with_its_donors_numbered": "[O-:1]C(CC([O-:4])=[O:5])(CC([O-:6])=[O:7])C([O-:2])=[O:3]"}, "about": "An equilibrium in water at 25 °C and infinite dilution, of the sort that decides what wet etches, cleans and polishes dissolve and keep in solution. A complex here has one central atom, and is given in its lowest form found, with whatever number of bound waters that has. Ions and ligands are crossed to fill series, so many of these species would really precipitate, polymerise or react further, or form too slowly to be seen, and none of that is considered.", "series": ["Exchange of hydroxide, oxide or water for C₆H₈O₇, to give M(V) with 1 × citrate, at a net charge of 0", "Exchange of hydroxide, oxide or water for L, with a charge of 0, to give W(V) with 1 × L, at a net charge of 0", "Exchange of hydroxide, oxide or water for C₆H₈O₇, to give W(V) with n × citrate, at a net charge of 0", "Exchange of hydroxide, oxide or water for C₆H₈O₇, to give W(V) with 1 × citrate, at a net charge of q"], "method": {"solvent": "There are two models of the water, both inside a continuum. The fuller one gives each solute 12 explicit outer waters, beyond any that are bound to its centre. The other has no outer waters. The continuum has no hydrogen bonds, and hydrates small or highly charged ions too weakly, so without outer waters a reaction that neutralises charge is often too favourable by many powers of ten.", "structures": "The learned potential OrbMol-v2, with a cheap continuum and corrections from DFT, searched the number of bound waters, the donors, the protons' places, the shape and the conformation. The lowest forms were then relaxed in B3LYP-D4 by PySCF, in C-PCM water with SMD's radii, with def2-SVP on H to F, def2-TZVP on heavier atoms (less the main groups' f functions), and diffuse functions on N, chalcogens and halogens. They were ranked by their free energy in ωB97M-V, the main method, less 8 kJ/mol for each bound water, which is our estimate of its gain from outer waters. The lowest was given outer waters, as were any close second and any likely form with one or two more bound waters, which may last only among outer ones. The lowest of those was then taken, by that method and the potential's vibrations, or by DFT's own where those were in doubt. It's used in every method. The model with no outer waters uses the form from which that cluster was begun, which needn't be its own lowest. Except under its clusters, a species is described below as it is with no outer waters.", "outer_waters": "The learned potential searched about 250 arrangements of the outer waters on that form, and B3LYP-D4 relaxed the whole of the likeliest cluster in which the solute keeps its protons and ligands. Its vibrations are from one-sided differences of DFT's forces, less the potential's estimate of their anharmonic error. A solute X has the chemical potential of X(H₂O)₁₂, less that of (H₂O)₁₂ at a twelfth of the liquid's concentration. One minimum so stands for the liquid's many arrangements. Bound waters may come off as it relaxes, which leaves more than 12 outer ones, and those further ones are subtracted at water's own chemical potential. The solute's conformation isn't searched again among the waters, so it may keep an inner hydrogen bond that they would really open. A free ligand, or an ion with only water's ligands, usually has the mean of two or three independent searches. Any CCSD(T) value with outer waters is ωB97M-V's, plus what CCSD(T) changes in the reaction without them, in which each proton is for this counted as H₃O⁺ less H₂O. There is none if a species has another form among the waters.", "free_energies": "All methods share the terms for nuclear motion: a rigid rotor with B3LYP-D4's unscaled harmonic vibrations, from differences of its forces, with Grimme's free-rotor entropy for modes under about 100 cm⁻¹. Small imaginary wavenumbers, which waters' nearly free turns often give, count as real. The terms include the spin's multiplicity and the symmetry number, which for a complex and its clusters is that of its donors on the nearest ideal polyhedron, halved if it's chiral and its ligand isn't. A linear complex has the whole molecule's, if that is larger. Other forms, conformers and orbital degeneracy aren't counted. Solutes are at 1 mol/L, and water is the pure liquid.", "stand_ins": "So it searched again, with a closed-shell element standing in for the centre, for the outer waters of [WO(OH)₃(H₂O)₂], and for the outer waters of [WO(C₆H₆O₇)(OH)(H₂O)]. DFT relaxed both results with the real element, and the second was taken if it was clearly lower or a new form.", "open_forms": "Where one of the free ligand's lowest forms was closed by a hydrogen bond from an acidic OH, its open conformers were searched too, and the lowest was also given outer waters, unless it lay far higher.", "energies": "Final energies are single points by PySCF, in the def2-TZVPD basis with density fitting, in SMD's continuum of water at 25 °C, with SMD18's radii for Br and I and at least 2 Å for each metal. Elements past Kr have def2's scalar-relativistic core potentials, and there is no other relativity, no spin–orbit coupling and no counterpoise correction. The second continuum is C-PCM, with 1.2 times the van der Waals radii (1.32 Å for H, and at least 2.4 Å for metals) and no surface tensions. The values in a vacuum are on the same structures. There most ions with two or more negative charges don't bind their last electrons, which only the basis holds in. Open shells are unrestricted. Several fillings of the centre's open shell were tried where its levels lie close.", "water": "With outer waters, a water molecule's chemical potential is the step from (H₂O)₁₂ to (H₂O)₁₃, by the means of about 16 searches of each. Without them, it's that of one molecule in the continuum, at 55.34 mol/L.", "properties": "Charges, spins and Wiberg's bond orders are of ωB97M-V's orbitals in SMD, in intrinsic atomic orbitals that are built on the free atoms' Hartree–Fock orbitals. The frontier levels are that calculation's too, where the lowest empty one is often a diffuse state, and the dipole is about the centre of mass.", "tests": "Of 464 species that were searched again with twice the starts, 13 came out over 14 kJ/mol lower with outer waters, which is 2.5 powers of ten in a constant, and 13 as much higher. The largest fall was 25 kJ/mol. Of 925 searches of outer waters on ions that had several, 1 ended over 25 kJ/mol above their middle one, or the lower of two. Such a stray is left out, but wouldn't be noticed in a complex with a ligand, which nearly always has only one. In 189 reactions with no outer waters, ωB97M-V/def2-QZVPPD was 2.9 kJ/mol from the main method on average (4.2% of their free energies' mean size). In 189 reactions with no outer waters, ωB97M-V by Psi4 was 0.9 kJ/mol from the main method on average (1.3% of their free energies' mean size).", "runs": "The runs below include those on rival forms, whose warnings needn't apply to the forms that are used."}, "results": [{"model": "with 12 outer waters", "equation": "[WO(OH)₃(H₂O)₂] + C₆H₈O₇ ⇌ [WO(C₆H₆O₇)(OH)(H₂O)] + 3 H₂O", "known_error": "We found too few measured constants of this sort to check it. As a rough guide, this is the check of our binding constants. Against 553 binding constants that were measured, or follow from measured constants, ωB97M-V's values with 12 outer waters were 2.5 powers of ten off on average (50% of their mean size), with a mean error of +1.8.", "scatter": "Independent searches of one solute's outer waters scatter by about 6 kJ/mol, which here is a standard deviation of about 1.4 in the value.", "log₁₀ K of exchange": {"ωB97M-V": 2.4, "PBE0-D3(BJ)": 6.1, "r²SCAN-D4": 3.4}, "agreement": "The 3 methods agree in sign, and span 3.7, or 154% of ωB97M-V's value. They share the structures and the model of the water, whose errors aren't in that spread."}, {"model": "with no outer waters", "equation": "[WO(OH)₃(H₂O)₂] + C₆H₈O₇ ⇌ [WO(C₆H₆O₇)(OH)(H₂O)] + 3 H₂O", "known_error": "We found too few measured constants of this sort to check it. As a rough guide, this is the check of our binding constants. Against 553 binding constants that were measured, or follow from measured constants, ωB97M-V's values with no outer waters were 9.3 powers of ten off on average (185% of their mean size), with a mean error of +9.3.", "log₁₀ K of exchange": {"ωB97M-V": 7.7, "PBE0-D3(BJ)": 9.2, "r²SCAN-D4": 7.9, "LC-ωPBE-D3(BJ)": 9.9}, "agreement": "The 4 methods agree in sign, and span 2.2, or 29% of ωB97M-V's value. They share the structures and the model of the water, whose errors aren't in that spread.", "in_another_continuum": {"ωB97M-V in C-PCM": 6.8}}], "free_energy's_parts_kJ_per_mol": {"ωB97M-V energy in a vacuum": -8.0, "ωB97M-V SMD solvation": -4.9, "B3LYP-D4 nuclear motion, with spin and symmetry": -31.3, "total with no outer waters": -44.2, "ωB97M-V change to the model with outer waters": 30.3, "total with 12 outer waters": -13.8}, "species": [{"species": "[WO(OH)₃(H₂O)₂]", "spin": "doublet", "spins_tried": ["doublet"], "ωB97M-V_⟨S²⟩": 0.754, "coordination_number": 6, "shape": "distorted octahedral", "opposite_each_other": ["H₂O and O", "H₂O and OH", "OH and OH"], "bonds_to_the_centre": [{"donor": "O", "B3LYP-D4_lengths_Å": [1.729], "ωB97M-V_bond_orders": [1.73]}, {"donor": "OH", "B3LYP-D4_lengths_Å": [1.953, 1.985, 1.991], "ωB97M-V_bond_orders": [0.77, 0.68, 0.67]}, {"donor": "H₂O", "B3LYP-D4_lengths_Å": [2.185, 2.422], "ωB97M-V_bond_orders": [0.32, 0.18]}], "ωB97M-V_charges_e": {"W": 1.91, "O": -0.72, "OH, on average": -0.5, "H₂O, on average": 0.16}, "ωB97M-V_spin_on_the_centre": 0.96, "most_positive_proton": {"on": "O", "ωB97M-V_charge_e": 0.447, "B3LYP-D4_bond_length_Å": 0.973}, "ωB97M-V_levels_eV": {"highest filled": -7.814, "lowest empty": 0.632}, "ωB97M-V_dipole_D": 13.62, "ωB97M-V_SMD_solvation_energy_kJ_per_mol": -193.9, "B3LYP-D4_zero_point_energy_kJ_per_mol": 240.3, "symmetry_number": 1, "searched": {"relaxations by the learned potential": 264, "constitutions ranked by DFT": 16, "forms that DFT began to relax": 6}, "other_forms": [{"form": "[WO(OH)₃(H₂O)]", "spin": "doublet", "shape": "trigonal bipyramidal", "donors": {"OH": 3, "O": 1, "H₂O": 1}, "free_energy_above_it_with_no_outer_waters_kJ_per_mol": {"ωB97M-V": -7.4, "PBE0-D3(BJ)": -13.0, "r²SCAN-D4": -7.8, "LC-ωPBE-D3(BJ)": -9.9}}], "forms_compared_with_outer_waters": {"about": "Each is from its own search, and as DFT left it. Their free energies are by ωB97M-V and the learned potential's vibrations, and are unsure by about 10 kJ/mol. ", "forms": [{"form": "[WO(OH)₃(H₂O)₂]", "spin": "doublet", "shape": "octahedral", "donors": {"O": 1, "OH": 3, "H₂O": 2}, "free_energy_kJ_per_mol": 0}, {"form": "[WO(OH)₃(H₂O)]", "spin": "doublet", "shape": "trigonal bipyramidal", "donors": {"OH": 3, "O": 1, "H₂O": 1}, "free_energy_kJ_per_mol": 18}]}, "its_clusters_with_outer_waters": [{"hydrogen_bonds_given_to_the_outer_waters": 7, "hydrogen_bonds_taken_from_them": 5, "ωB97M-V_charge_on_them_e": 0.14, "B3LYP-D4_bonds_to_the_centre_Å": {"O": [1.739], "OH": [1.958, 1.996, 2.005], "H₂O": [2.163, 2.355]}, "ωB97M-V_chemical_potential_less_that_with_no_outer_waters_kJ_per_mol": -19.6}, {"hydrogen_bonds_given_to_the_outer_waters": 7, "hydrogen_bonds_taken_from_them": 6, "ωB97M-V_charge_on_them_e": 0.01, "B3LYP-D4_bonds_to_the_centre_Å": {"O": [1.724], "OH": [1.959, 2.006, 2.019], "H₂O": [2.142, 2.411]}, "ωB97M-V_chemical_potential_less_that_with_no_outer_waters_kJ_per_mol": -17.7}]}, {"species": "C₆H₈O₇", "spin": "singlet", "the_ligands'_movable_protons_are_on": {"alcohol O": 1, "carboxyl O (like atom 4)": 2, "carboxyl O (like atom 2)": 1}, "most_positive_proton": {"on": "O", "ωB97M-V_charge_e": 0.437, "B3LYP-D4_bond_length_Å": 0.977}, "ωB97M-V_most_negative_donor's_charge_e": -0.63, "ωB97M-V_levels_eV": {"highest filled": -10.718, "lowest empty": 0.805}, "ωB97M-V_dipole_D": 6.27, "ωB97M-V_SMD_solvation_energy_kJ_per_mol": -93.7, "B3LYP-D4_zero_point_energy_kJ_per_mol": 398.0, "symmetry_number": 1, "searched": {"relaxations by the learned potential": 528, "constitutions ranked by DFT": 5, "forms that DFT began to relax": 12}, "other_forms": [{"form": "C₆H₈O₇", "spin": "singlet", "the_ligands'_movable_protons_are_on": {"alcohol O": 1, "carboxyl O (like atom 4)": 2, "carboxyl O (like atom 2)": 1}, "conformation": "closed by a hydrogen bond from an acidic OH to another of its oxygens", "free_energy_above_it_with_no_outer_waters_kJ_per_mol": {"ωB97M-V": 4.2, "PBE0-D3(BJ)": 1.1, "r²SCAN-D4": 2.1, "LC-ωPBE-D3(BJ)": 2.2}}], "forms_compared_with_outer_waters": {"about": "Each is from its own search, and as DFT left it. Their free energies are by ωB97M-V and the learned potential's vibrations, and are unsure by about 10 kJ/mol. ", "forms": [{"form": "C₆H₈O₇", "spin": "singlet", "the_ligands'_movable_protons_are_on": {"alcohol O": 1, "carboxyl O (like atom 4)": 2, "carboxyl O (like atom 2)": 1}, "free_energy_kJ_per_mol": 0}, {"form": "C₆H₈O₇", "spin": "singlet", "the_ligands'_movable_protons_are_on": {"alcohol O": 1, "carboxyl O (like atom 4)": 2, "carboxyl O (like atom 2)": 1}, "conformation": "closed by a hydrogen bond from an acidic OH to another of its oxygens", "free_energy_kJ_per_mol": 3}]}, "its_clusters_with_outer_waters": [{"hydrogen_bonds_given_to_the_outer_waters": 3, "hydrogen_bonds_taken_from_them": 6, "ωB97M-V_charge_on_them_e": 0.13, "ωB97M-V_chemical_potential_less_that_with_no_outer_waters_kJ_per_mol": -11.0}, {"hydrogen_bonds_given_to_the_outer_waters": 3, "hydrogen_bonds_taken_from_them": 5, "ωB97M-V_charge_on_them_e": 0.15, "ωB97M-V_chemical_potential_less_that_with_no_outer_waters_kJ_per_mol": -15.3}, {"hydrogen_bonds_given_to_the_outer_waters": 3, "hydrogen_bonds_taken_from_them": 6, "ωB97M-V_charge_on_them_e": 0.14, "ωB97M-V_chemical_potential_less_that_with_no_outer_waters_kJ_per_mol": -0.6}]}, {"species": "[WO(C₆H₆O₇)(OH)(H₂O)]", "spin": "doublet", "spins_tried": ["doublet"], "ωB97M-V_⟨S²⟩": 0.755, "coordination_number": 6, "shape": "distorted octahedral", "opposite_each_other": ["H₂O and carboxyl O (like atom 4) of C₆H₆O₇", "O and alcohol OH of C₆H₆O₇", "OH and carboxyl O (like atom 2) of C₆H₆O₇"], "bonds_to_the_centre": [{"donor": "carboxyl O (like atom 4) of C₆H₆O₇", "B3LYP-D4_lengths_Å": [1.999], "ωB97M-V_bond_orders": [0.59]}, {"donor": "carboxyl O (like atom 2) of C₆H₆O₇", "B3LYP-D4_lengths_Å": [2.071], "ωB97M-V_bond_orders": [0.48]}, {"donor": "alcohol OH of C₆H₆O₇", "B3LYP-D4_lengths_Å": [2.341], "ωB97M-V_bond_orders": [0.2]}, {"donor": "O", "B3LYP-D4_lengths_Å": [1.714], "ωB97M-V_bond_orders": [1.83]}, {"donor": "OH", "B3LYP-D4_lengths_Å": [1.94], "ωB97M-V_bond_orders": [0.78]}, {"donor": "H₂O", "B3LYP-D4_lengths_Å": [2.11], "ωB97M-V_bond_orders": [0.4]}], "ωB97M-V_charges_e": {"W": 1.92, "C₆H₆O₇": -1.1, "OH": -0.44, "O": -0.64, "H₂O": 0.26}, "ωB97M-V_spin_on_the_centre": 0.95, "the_ligands'_movable_protons_are_on": {"alcohol O, bound to the centre": 1, "carboxyl O (like atom 4)": 1}, "most_positive_proton": {"on": "O", "ωB97M-V_charge_e": 0.459, "B3LYP-D4_bond_length_Å": 0.975}, "ωB97M-V_levels_eV": {"highest filled": -8.334, "lowest empty": 0.009}, "ωB97M-V_dipole_D": 16.9, "ωB97M-V_SMD_solvation_energy_kJ_per_mol": -200.1, "B3LYP-D4_zero_point_energy_kJ_per_mol": 452.9, "symmetry_number": 0.5, "searched": {"relaxations by the learned potential": 308, "constitutions ranked by DFT": 32, "forms that DFT began to relax": 9}, "other_forms": [{"form": "[W(C₆H₆O₇)(OH)₃(H₂O)]", "spin": "doublet", "shape": "octahedral", "donors": {"alcohol O of C₆H₆O₇": 1, "carboxyl O (like atom 2) of C₆H₆O₇": 1, "OH": 3, "H₂O": 1}, "the_ligands'_movable_protons_are_on": {"carboxyl O (like atom 4)": 2}, "free_energy_above_it_with_no_outer_waters_kJ_per_mol": {"ωB97M-V": 13.3, "PBE0-D3(BJ)": 8.9, "r²SCAN-D4": 2.7, "LC-ωPBE-D3(BJ)": 14.3}}, {"form": "[WO(C₆H₇O₇)(OH)₂]", "spin": "doublet", "shape": "octahedral", "donors": {"alcohol OH of C₆H₇O₇": 1, "carboxyl O (like atom 4) of C₆H₇O₇": 1, "carboxyl O (like atom 2) of C₆H₇O₇": 1, "OH": 2, "O": 1}, "the_ligands'_movable_protons_are_on": {"alcohol O, bound to the centre": 1, "carboxyl O (like atom 4)": 2}, "free_energy_above_it_with_no_outer_waters_kJ_per_mol": {"ωB97M-V": 16.2, "PBE0-D3(BJ)": 16.7, "r²SCAN-D4": 17.2, "LC-ωPBE-D3(BJ)": 17.0}}], "B3LYP-D4_harmonic_wavenumbers_cm⁻¹": "53 58 66 72 92 116 128 155 173 196 204 212 214 224 252 259 286 307 314 326 336 350 390 400 450 470 509 534 546 604 610 625 672 716 724 736 790 819 853 863 889 910 938 962 978 1073 1097 1172 1181 1213 1271 1294 1308 1335 1366 1384 1392 1426 1442 1580 1676 1709 1721 3064 3068 3136 3159 3382 3679 3692 3755 3767", "B3LYP-D4_atoms_Å": "W 0.000 0.000 0.000; O 0.496 -1.876 -1.309; C 1.911 -1.899 -1.580; C 2.617 -2.449 -0.335; C 2.346 -1.781 1.007; O 1.295 -1.008 1.142; O 3.077 -2.022 1.962; C 2.213 -2.791 -2.787; C 1.437 -2.393 -4.017; O 0.331 -1.869 -3.968; O 2.043 -2.693 -5.154; C 2.346 -0.431 -1.835; O 1.582 0.447 -1.260; O 3.334 -0.155 -2.504; H 2.320 -3.504 -0.214; H 3.704 -2.441 -0.500; H 3.289 -2.794 -2.997; H 1.919 -3.827 -2.548; O -1.472 -1.087 0.645; O -0.076 1.494 0.837; O -1.307 0.423 -1.602; H 0.039 -1.830 -2.186; H 1.471 -2.461 -5.913; H -1.271 -1.756 1.320; H -0.940 0.557 -2.495; H -2.142 -0.074 -1.688", "forms_compared_with_outer_waters": {"about": "Each is from its own search, and as DFT left it. Their free energies are by ωB97M-V and the learned potential's vibrations, and are unsure by about 10 kJ/mol. ", "forms": [{"form": "[WO(C₆H₆O₇)(OH)(H₂O)]", "spin": "doublet", "shape": "octahedral", "donors": {"alcohol OH of C₆H₆O₇": 1, "carboxyl O (like atom 4) of C₆H₆O₇": 1, "carboxyl O (like atom 2) of C₆H₆O₇": 1, "OH": 1, "O": 1, "H₂O": 1}, "the_ligands'_movable_protons_are_on": {"alcohol O, bound to the centre": 1, "carboxyl O (like atom 4)": 1}, "free_energy_kJ_per_mol": 0}, {"form": "[W(C₆H₆O₇)(OH)₃(H₂O)]", "spin": "doublet", "shape": "octahedral", "donors": {"alcohol O of C₆H₆O₇": 1, "carboxyl O (like atom 2) of C₆H₆O₇": 1, "OH": 3, "H₂O": 1}, "the_ligands'_movable_protons_are_on": {"carboxyl O (like atom 4)": 2}, "free_energy_kJ_per_mol": 11}]}, "its_clusters_with_outer_waters": [{"hydrogen_bonds_given_to_the_outer_waters": 4, "hydrogen_bonds_taken_from_them": 4, "ωB97M-V_charge_on_them_e": 0.26, "B3LYP-D4_bonds_to_the_centre_Å": {"carboxyl O (like atom 4) of C₆H₆O₇": [2.019], "carboxyl O (like atom 2) of C₆H₆O₇": [2.065], "alcohol OH of C₆H₆O₇": [2.335], "O": [1.722], "OH": [1.948], "H₂O": [2.056]}, "ωB97M-V_chemical_potential_less_that_with_no_outer_waters_kJ_per_mol": -24.4}], "the_first_cluster's_B3LYP-D4_atoms_Å": "W 0.000 0.000 0.000; O -0.103 -1.569 -1.726; C 1.141 -2.293 -1.795; C 1.099 -3.386 -0.723; C 0.756 -2.962 0.702; O 0.237 -1.783 0.917; O 0.924 -3.760 1.622; C 1.319 -2.897 -3.194; C 1.183 -1.864 -4.291; O 0.371 -0.932 -4.169; O 1.930 -2.032 -5.334; C 2.279 -1.290 -1.469; O 1.900 -0.269 -0.764; O 3.431 -1.478 -1.842; H 0.336 -4.126 -1.015; H 2.062 -3.915 -0.697; H 2.284 -3.411 -3.265; H 0.525 -3.644 -3.358; O -1.938 -0.189 0.023; O 0.372 1.071 1.296; O -0.341 1.306 -1.551; H -0.213 -1.131 -2.619; H 1.789 -1.279 -6.065; H -2.301 -1.102 -0.005; H 0.428 1.524 -2.180; H -1.190 1.196 -2.094; O 0.850 3.836 0.571; H -0.064 4.001 0.228; H 0.815 2.914 0.888; O 1.663 1.917 -3.088; H 2.307 1.204 -2.951; H 2.029 2.696 -2.577; O 2.529 3.924 -1.564; H 2.454 4.810 -1.947; H 1.914 3.921 -0.780; O -4.675 2.380 -2.197; H -3.904 1.940 -2.623; H -4.640 3.300 -2.501; O -2.486 -2.837 -0.651; H -1.725 -2.632 -1.226; H -3.232 -2.961 -1.258; O -1.685 4.241 -0.394; H -1.638 4.194 -1.361; H -2.256 3.472 -0.134; O -2.456 0.947 -3.030; H -2.732 0.029 -2.874; H -2.094 0.958 -3.954; O 1.693 -0.260 -7.100; H 0.784 -0.297 -7.489; H 1.753 0.627 -6.662; O -1.207 0.887 -5.447; H -0.520 0.272 -5.099; H -0.741 1.728 -5.575; O 1.913 2.170 -5.852; H 1.774 2.128 -4.877; H 1.290 2.842 -6.169; O -0.931 -0.344 -7.934; H -1.165 0.234 -8.676; H -1.206 0.147 -7.127; O -3.349 2.175 0.269; H -2.885 1.310 0.182; H -3.912 2.238 -0.535"}], "run_times": ["a search by a learned potential (OrbMol-v2, with a cheap continuum), with single points by B3LYP-D4 in C-PCM water in PySCF, 2 runs (3 to 14 atoms): 18 to 159 s each on 8 vCPUs (AMD EPYC, Intel Xeon).", "relaxation of the likeliest forms by B3LYP-D4 in C-PCM water, in PySCF, 3 runs (14 to 21 atoms): 306 to 549 s each on 8 vCPUs (AMD EPYC).", "a search by a learned potential (OrbMol-v2, with a cheap continuum), with single points and forces by B3LYP-D4 in C-PCM water in PySCF (17 atoms): 169 s on 8 vCPUs (Intel Xeon).", "relaxation of the likeliest forms by B3LYP-D4 in C-PCM water, in PySCF (3 atoms): 17 s on 4 vCPUs (AMD EPYC).", "vibrations by B3LYP-D4 in C-PCM water, in PySCF, 2 runs (3 to 11 atoms): 5 to 345 s each on 4 vCPUs (AMD EPYC).", "def2-TZVPD single points in PySCF, in four functionals in SMD water, and in ωB97M-V also in C-PCM and a vacuum, 12 runs (3 to 21 atoms): 11 to 1,113 s each on 4 vCPUs (AMD EPYC, Intel Xeon).", "vibrations by B3LYP-D4 in C-PCM water, in PySCF, 3 runs (14 to 21 atoms): 214 to 479 s each on 16 vCPUs (AMD EPYC).", "a search of outer waters by a learned potential (OrbMol-v2, with a cheap continuum), 12 runs (47 to 65 atoms): 587 to 1,247 s each on 32 vCPUs (AMD EPYC, Intel Xeon).", "relaxation with outer waters by B3LYP-D4 in C-PCM water, in PySCF, 14 runs (47 to 57 atoms): 641 to 2,383 s each on 16 vCPUs (AMD EPYC, Intel Xeon).", "a search of outer waters by a learned potential (OrbMol-v2, with a cheap continuum), with a closed-shell stand-in for the centre, 6 runs (47 to 65 atoms): 618 to 1,956 s each on 32 vCPUs (AMD EPYC, Intel Xeon).", "def2-TZVPD single points in PySCF, in three functionals in SMD water, 4 runs (47 to 50 atoms): 1,090 to 1,819 s each on 16 vCPUs (AMD EPYC, Intel Xeon).", "vibrations with outer waters by B3LYP-D4 in C-PCM water, in PySCF, 21 runs (50 to 62 atoms): 1,382 to 6,378 s each on 32 vCPUs (AMD EPYC, Intel Xeon).", "a search by a learned potential (OrbMol-v2, with a cheap continuum), with single points by B3LYP-D4 in C-PCM water in PySCF (21 atoms): 308 s on 16 vCPUs (AMD EPYC).", "a search by a learned potential (OrbMol-v2, with a cheap continuum), with single points and forces by B3LYP-D4 in C-PCM water in PySCF, 2 runs (21 to 32 atoms): 368 to 2,461 s each on 16 vCPUs (AMD EPYC).", "def2-TZVPD single points in PySCF, in three functionals in SMD water, 7 runs (57 to 62 atoms): 830 to 2,651 s each on 32 vCPUs (AMD EPYC, Intel Xeon).", "relaxation of the likeliest forms by B3LYP-D4 in C-PCM water, in PySCF (29 atoms): 3,619 s on 16 vCPUs (AMD EPYC).", "def2-TZVPD single points in PySCF, in four functionals in SMD water, and in ωB97M-V also in C-PCM and a vacuum, 4 runs (26 to 29 atoms): 1,205 to 1,698 s each on 8 vCPUs (AMD EPYC, Intel Xeon).", "vibrations by B3LYP-D4 in C-PCM water, in PySCF, 3 runs (26 to 29 atoms): 1,078 to 1,357 s each on 32 vCPUs (AMD EPYC, Intel Xeon).", "relaxation with outer waters by B3LYP-D4 in C-PCM water, in PySCF, 4 runs (62 to 65 atoms): 2,455 to 3,761 s each on 32 vCPUs (AMD EPYC, Intel Xeon).", "def2-TZVPD single points in PySCF, in three functionals in SMD water (65 atoms): 1,446 s on 60 vCPUs (Intel Xeon)."]}